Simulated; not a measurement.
{"formula": "CsErZnSe3", "space_group": "Cmcm", "property": "refractive index and optical absorption", "method": {"name": "r²SCAN+rVV10 by independent particles, moved to HSE06's gap, without excitons, local fields, phonons or spin–orbit coupling", "program": "our DFT code"}, "notes": ["The 4f electrons of Er are held in the core, so every transition from or to them is missing, and the real crystal can absorb light below these onsets.", "The onsets share the error of HSE06's gap. In our tests on six semiconductors with 4f electrons in the core, HSE06's gap was narrower than the measured one, mostly an edge of absorption, by 0.35 eV on average and by up to 0.6.", "The remaining notes are on the crystal's structure and ground state.", "Er is calculated as trivalent, with its 4f electrons held in the core, so their moment and levels are left out. Its PAW file is pslibrary's, regenerated with an added f projector that was set by agreement with VASP.", "The gap in r²SCAN+rVV10 is usually too narrow, but the 4f levels that are left out, above all Pr's and Tb's, can really lie inside a wide gap, and make the real one narrower still."], "structure": {"cell": {"a": 4.092, "b": 15.799, "c": 10.8}, "sites": [["Cs", "4c", 0, 0.2587, 0.25], ["Er", "4a", 0, 0, 0], ["Zn", "4c", 0, 0.5407, 0.25], ["Se", "4c", 0, 0.946, 0.25], ["Se", "8f", 0, 0.3817, 0.5564]], "relaxed_in": "r²SCAN+rVV10", "starting_structure": "a measured one from the Crystallography Open Database"}, "values": {"refractive_index_at_long_wavelengths": 2.29, "electronic_permittivity": 5.26, "refractive_index_at_589_nm": 2.42, "refractive_index_at_589_nm_by_polarisation": {"along a": 2.46, "along b": 2.32, "along c": 2.47}, "birefringence_at_long_wavelengths": 0.115, "birefringence_at_589_nm": 0.146, "abbe_number": 14, "onset_of_direct_absorption_at_1_per_μm_eV": 3.2, "onset_above_band_gap_eV": 0.15, "onset_of_direct_absorption_at_10_per_μm_eV": 3.8, "direct_absorption_at_589_nm_per_μm": 0, "efficiency_of_an_ideal_solar_cell_0.5_μm_thick_by_direct_absorption_percent": 2.5}, "measured": ["The measured optical gap is 2.56 eV, for the face normal to the 10.9 Å axis, at an unstated temperature, by optical absorption, on a single crystal, taken here to be of the form with space group Cmcm (Mitchell and co-authors). The calculation holds the 4f electrons of Er in the core, and so leaves out their levels, which may set a measured gap.", "A measured optical gap includes the effect of vibrations, which usually narrow it, by as much as 1 eV in the widest gaps. The exciton's binding lowers it too, and only some calculations include that. It can lie above a calculated one where the gap is indirect or forbidden, or where it is read from a Tauc plot, which depends on the kind of transition that is assumed."], "ground_state": {"method": "r²SCAN+rVV10", "program": "our DFT code", "energy_above_hull_meV_per_atom": 0, "magnetic_order_without_4f_moments": "none"}, "notes_on_the_results": {"notes": ["Every transition is moved up by 0.50 eV, which makes the least direct gap 3.13 eV, as in HSE06. The band gap in HSE06 is 3.05 eV, and without phonons nothing is absorbed between the two.", "The transition across r²SCAN+rVV10's least direct gap, at Γ, is weak: its Kane energy 2|p|²/m is 0.04 eV, as a mean over polarisations (0.12 along a, 0.00 along b and 0.00 along c). The first transition at that point whose mean Kane energy is 1 eV or more lies 0.27 eV higher.", "Some polarisation reaches 1 per μm at 3.16 eV, and at 3.41 eV all of them do, a spread of 0.25 eV. By axis, it is first reached at 3.16 eV along a, 3.41 eV along b and 3.32 eV along c.", "Up to 10 eV, the mean ε₂, smoothed, has peaks of 8.5 at 4.8 eV, 7.3 at 5.6 eV and 7.4 at 6.5 eV.", "Sunlight (AM1.5G) offers 1.6 mA/cm² above the band gap of 3.05 eV, of which a film 500 nm thick on a mirror, with no reflection at its front, absorbs 1.0 by direct transitions. With only the radiative loss of a perfect absorber with that gap, a film's efficiency would be 2.5%."], "on_the_method": {"known_error": "We have no test with 4f electrons held in the core, and in our tests on 54 other crystals with direct gaps over 1.2 eV, it missed the refractive index measured below the gap by 3% on average."}}, "run_times": {"this_property": ["Our DFT code, HSE06 single point with band energies (12 atoms, 48 k-points, bands at 1 k-point): 2.4 min on 16 vCPUs (Intel Xeon).", "Our DFT code, r²SCAN+rVV10 single point with independent-particle optics, 2 runs (12 atoms, 81 k-points): 47 s (1 k-point for the optics, 37 empty bands) and 10 min (72 empty bands) on 4 vCPUs (Intel Xeon).", "Together these used 82 vCPU-minutes."]}}